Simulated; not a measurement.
{"material": "amorphous SiO₂/largely crystalline HfO₂ with an oxide layer of 75% Y and 25% W", "family": "dipole layers between amorphous silica and largely crystalline hafnia", "design": {"dopant": "Y", "codopant": "W", "share": 25}, "added_cations_1e14_per_cm2": {"W": 1.81, "Y": 5.44}, "method": "Learned potentials made this structure. NEP89 quenched the two films, and PET-MAD relaxed them, and then, with every mass set to 25 u, melted the middle of the stack at 5000 K, held it at 3200 K for 4.5 ps, cooled it to 1400 K in 9 ps and then to 100 K, and relaxed it. r²SCAN at 500 eV (PAW, Γ point, dipole correction) then relaxed it for up to 12 steps, towards 0.12 eV/Å. Atoms tagged 0 stayed where the potentials put them, and those tagged 2 moved as one body. The undoped stacks' and crystalline oxides' values were calculated beforehand in the DFT code, with the same PAW files. A threshold shift is the vacuum step of a blank, which is the same stack with a layer of HfO₂, less this stack's.", "check_against_measurements": "This method missed its check: for six elements, differences between mean shifts were 0.32 V off, where 0.25 was allowed and predicting no change gives 0.44. That supports a large change's direction, and not its size. The other quantities are unchecked. No measured shift was compared for W. Measured with Y alone, in other stacks: −0.14 V for 0.1 nm of its oxide, and −0.22 V for 0.7 nm (Zheng et al., IEEE Transactions on Electron Devices, 2022).", "limits": "There is no silicon channel, gate metal or fixed charge, and the layer was put at the interface by hand. The potentials have no explicit long-range electrostatics. PET-MAD's energies favour large dipoles more than r²SCAN's do, so it probably exaggerates differences between layers. The slab's free faces can set its gap. The melt's height is fixed by an assumed volume for each oxide, which the added thickness mostly repeats.", "note": "This is one small glass. Its step scatters from glass to glass by 0.6 to 1.2 V, depending on the layer, so only the mean of many is a prediction. A state's shares are as the DFT code divides it among the atoms, and another division would give other shares.", "zero_of_the_shifts": "The blank only adds HfO₂ to HfO₂, which should shift nothing, yet its vacuum step lies 0.26 ± 0.05 V from that of the stack with no layer, for an unknown cause. So the zero of these shifts is unsure by about that much, and those from the blank were mostly more negative than the measured ones.", "threshold_shift_of_all_cells_V": {"mean": -0.401, "standard_error": 0.072, "cells": 128, "mean_from_the_stack_with_no_layer": -0.137}, "r2SCAN": {"vacuum_step_hafnia_less_silica_eV": -0.8, "slab_gap_eV": 3.437, "highest_filled_state_shares": {"Si": 0.0, "O": 0.96, "Hf": 0.04, "Y": 0.0, "W": 0.0}, "lowest_empty_state_shares": {"Si": 0.01, "O": 0.38, "Hf": 0.04, "Y": 0.03, "W": 0.55}, "threshold_shift_V": -0.801, "largest_force_left_eV_per_angstrom": 0.084, "dopants": {"W": {"effective_coordination_number": 4.71, "oxygen_bond_angstrom": 1.846, "share_of_its_oxygens_on_Si": 0.1, "share_of_its_oxygens_on_Hf": 0.7}, "Y": {"effective_coordination_number": 5.34, "oxygen_bond_angstrom": 2.269, "share_of_its_oxygens_on_Si": 0.29, "share_of_its_oxygens_on_Hf": 0.58}}, "Si_O_Si_bridges": 44, "oxygens_on_one_Si": 8, "O_O_bonds": 0}, "structure_from_the_learned_potentials": {"cell_angstrom": [10.5, 10.5, 30.0], "elements": "Si Si Si Si O Si O O O O O O O O Si O Si O O O O Si Si O Si O Si Si O Si O Si O O Si O O Si Si O Si O O O Si O Si O O O O O O O O Si O O O Si O O O O O O Si O O O Si O O O O Hf Hf Hf O O Hf O Hf O Hf O O Hf O O Hf Hf O O Hf Hf O O Hf Hf O O O O Hf O O Hf O Hf O O Hf O O O O O O O Hf O O O O Hf Hf O O O O O Hf Hf O O O O O O O O Hf Hf O Y O O W O Y O O O O Y O O Y O O Y O O Y O W", "tags": "10110101010010101001100110010000001010010001110011011111001011010101111012222222211112211112212111111122111221212121221211121121221112221212222211111111111111111111111", "positions_angstrom": [[6.411, 0.639, 13.432], [0.029, 0.477, 6.413], [4.643, 1.172, 11.084], [2.182, 2.223, 10.147], [0.359, 4.674, 5.774], [7.95, 4.128, 11.571], [9.82, 3.483, 7.796], [0.77, 2.478, 10.862], [0.684, 6.24, 7.984], [7.104, 1.602, 14.514], [0.181, 1.954, 5.762], [3.672, 9.9, 8.066], [0.219, 7.419, 10.208], [10.15, 7.222, 5.785], [4.538, 3.798, 9.688], [7.643, 7.976, 5.863], [10.36, 6.071, 9.388], [6.54, 6.491, 7.661], [8.519, 3.264, 5.493], [7.382, 0.299, 12.204], [0.331, 4.936, 10.468], [5.299, 6.483, 8.673], [2.772, 0.63, 7.464], [7.824, 6.733, 14.336], [0.66, 9.359, 13.262], [7.267, 3.893, 7.716], [9.726, 9.904, 8.934], [7.253, 6.781, 12.785], [4.418, 3.445, 8.165], [9.18, 8.419, 6.29], [9.658, 9.838, 5.614], [4.358, 3.107, 6.594], [4.987, 6.878, 5.582], [2.139, 1.494, 8.692], [0.366, 3.844, 11.66], [1.559, 10.446, 6.622], [1.562, 8.848, 12.003], [0.732, 6.16, 6.354], [6.57, 6.749, 6.073], [5.268, 7.971, 9.293], [3.713, 6.039, 6.245], [9.44, 8.628, 7.909], [3.912, 6.239, 7.849], [5.269, 2.52, 10.406], [4.161, 9.142, 9.421], [5.721, 6.321, 12.904], [8.556, 4.02, 8.67], [9.779, 0.637, 7.858], [5.054, 1.252, 12.652], [6.831, 3.596, 12.574], [2.232, 6.563, 5.852], [1.286, 4.163, 12.956], [5.279, 5.251, 9.804], [9.788, 9.946, 12.556], [8.102, 3.43, 10.104], [8.416, 9.634, 11.753], [7.074, 5.351, 5.422], [8.817, 5.601, 8.994], [9.368, 3.564, 12.285], [9.993, 3.36, 6.185], [8.032, 5.74, 11.728], [4.92, 10.26, 10.354], [3.708, 4.437, 5.897], [0.696, 9.834, 9.62], [3.584, 1.677, 6.505], [0.948, 6.164, 16.168], [7.146, 3.866, 6.091], [2.987, 3.676, 10.206], [2.844, 8.356, 9.937], [8.643, 9.876, 10.139], [1.331, 8.586, 10.45], [5.812, 2.971, 5.861], [7.425, 2.526, 20.231], [0.723, 6.653, 24.525], [7.727, 6.652, 24.518], [4.226, 0.034, 23.047], [5.975, 2.698, 24.148], [7.726, 0.035, 23.049], [5.976, 4.169, 22.755], [9.478, 6.697, 22.562], [9.475, 2.698, 24.154], [2.288, 0.544, 18.949], [4.025, 10.421, 18.501], [10.006, 1.934, 19.25], [6.622, 5.622, 16.701], [5.977, 6.696, 22.562], [9.476, 4.169, 22.763], [4.624, 7.154, 18.582], [8.48, 6.383, 17.114], [4.486, 0.206, 16.529], [9.534, 7.191, 15.391], [7.726, 5.283, 23.044], [7.722, 3.846, 24.575], [0.671, 3.371, 21.114], [0.726, 5.285, 23.05], [9.443, 9.114, 20.549], [4.332, 3.678, 20.505], [10.426, 8.624, 16.834], [10.292, 3.013, 17.567], [3.64, 3.895, 18.669], [0.513, 10.421, 20.95], [5.159, 4.229, 17.37], [2.472, 1.449, 22.565], [2.475, 9.422, 22.764], [8.457, 6.232, 19.274], [3.072, 5.836, 18.576], [9.943, 5.241, 14.45], [0.724, 0.036, 23.05], [5.978, 1.446, 22.564], [6.116, 8.928, 20.593], [2.472, 6.7, 22.566], [1.088, 3.396, 15.821], [4.226, 5.284, 23.046], [5.756, 9.082, 18.558], [4.227, 6.65, 24.52], [4.87, 1.896, 18.604], [9.475, 9.42, 22.758], [4.226, 3.843, 24.573], [7.739, 10.25, 21.01], [5.976, 9.418, 22.758], [5.605, 2.125, 20.549], [4.649, 7.633, 20.464], [7.793, 7.837, 20.344], [0.725, 1.403, 24.525], [8.608, 3.319, 16.577], [9.202, 3.407, 20.628], [2.476, 2.697, 24.15], [7.481, 0.386, 16.998], [7.724, 9.094, 24.575], [0.722, 9.095, 24.576], [1.817, 3.101, 18.506], [4.771, 0.14, 20.638], [1.266, 1.7, 20.187], [2.474, 7.948, 24.152], [4.226, 9.092, 24.574], [0.726, 3.846, 24.578], [6.46, 6.068, 18.72], [7.726, 1.403, 24.524], [10.219, 7.441, 19.553], [4.225, 1.401, 24.519], [2.476, 4.17, 22.761], [9.475, 1.449, 22.568], [5.976, 7.946, 24.148], [9.475, 7.947, 24.148], [9.202, 9.89, 18.74], [4.961, 4.416, 13.679], [3.167, 8.532, 18.071], [2.987, 5.258, 14.568], [1.262, 4.857, 14.835], [5.607, 9.949, 14.198], [5.874, 2.27, 16.457], [4.314, 2.548, 14.94], [6.504, 4.303, 15.178], [8.092, 5.108, 20.908], [10.184, 1.041, 16.583], [6.182, 9.184, 16.163], [0.196, 8.046, 14.072], [8.346, 8.982, 15.654], [8.372, 3.47, 14.428], [1.565, 10.398, 14.085], [9.621, 4.488, 18.903], [3.555, 0.618, 14.514], [5.411, 7.142, 16.518], [3.024, 1.266, 11.153], [1.333, 7.369, 18.025], [7.711, 8.228, 12.132], [9.18, 10.125, 16.972]]}, "structure_after_r2SCAN": {"cell_angstrom": [10.5, 10.5, 30.0], "elements": "Si Si Si Si O Si O O O O O O O O Si O Si O O O O Si Si O Si O Si Si O Si O Si O O Si O O Si Si O Si O O O Si O Si O O O O O O O O Si O O O Si O O O O O O Si O O O Si O O O O Hf Hf Hf O O Hf O Hf O Hf O O Hf O O Hf Hf O O Hf Hf O O Hf Hf O O O O Hf O O Hf O Hf O O Hf O O O O O O O Hf O O O O Hf Hf O O O O O Hf Hf O O O O O O O O Hf Hf O Y O O W O Y O O O O Y O O Y O O Y O O Y O W", "tags": "10110101010010101001100110010000001010010001110011011111001011010101111012222222211112211112212111111122111221212121221211121121221112221212222211111111111111111111111", "positions_angstrom": [[6.41, 0.584, 13.411], [0.029, 0.477, 6.413], [4.633, 1.169, 11.088], [2.179, 2.224, 10.142], [0.359, 4.674, 5.774], [7.968, 4.078, 11.572], [9.82, 3.483, 7.796], [0.759, 2.462, 10.84], [0.684, 6.24, 7.984], [7.137, 1.524, 14.491], [0.181, 1.954, 5.762], [3.672, 9.9, 8.066], [0.215, 7.412, 10.21], [10.15, 7.222, 5.785], [4.526, 3.801, 9.686], [7.643, 7.976, 5.863], [10.361, 6.065, 9.388], [6.54, 6.491, 7.661], [8.519, 3.264, 5.493], [7.361, 0.245, 12.169], [0.333, 4.923, 10.456], [5.299, 6.483, 8.673], [2.772, 0.63, 7.464], [7.857, 6.736, 14.312], [0.665, 9.343, 13.245], [7.267, 3.893, 7.716], [9.726, 9.904, 8.934], [7.274, 6.736, 12.774], [4.418, 3.445, 8.165], [9.18, 8.419, 6.29], [9.658, 9.838, 5.614], [4.358, 3.107, 6.594], [4.987, 6.878, 5.582], [2.139, 1.494, 8.692], [0.375, 3.828, 11.645], [1.559, 10.446, 6.622], [1.569, 8.859, 11.979], [0.732, 6.16, 6.354], [6.57, 6.749, 6.073], [5.271, 7.976, 9.284], [3.713, 6.039, 6.245], [9.44, 8.628, 7.909], [3.912, 6.239, 7.849], [5.251, 2.522, 10.41], [4.153, 9.134, 9.419], [5.753, 6.247, 12.893], [8.556, 4.02, 8.67], [9.779, 0.637, 7.858], [5.055, 1.222, 12.65], [6.854, 3.52, 12.56], [2.232, 6.563, 5.852], [1.305, 4.139, 12.925], [5.277, 5.25, 9.799], [9.769, 9.902, 12.557], [8.111, 3.408, 10.092], [8.409, 9.59, 11.736], [7.074, 5.351, 5.422], [8.817, 5.601, 8.994], [9.386, 3.521, 12.272], [9.993, 3.36, 6.185], [8.057, 5.684, 11.734], [4.894, 10.256, 10.357], [3.708, 4.437, 5.897], [0.7, 9.824, 9.602], [3.584, 1.677, 6.505], [1.011, 6.143, 16.127], [7.146, 3.866, 6.091], [2.973, 3.684, 10.19], [2.839, 8.334, 9.912], [8.644, 9.861, 10.129], [1.332, 8.578, 10.433], [5.812, 2.971, 5.861], [7.478, 2.475, 20.221], [0.764, 6.591, 24.489], [7.767, 6.591, 24.482], [4.266, -0.028, 23.012], [6.016, 2.637, 24.112], [7.766, -0.026, 23.013], [6.016, 4.107, 22.72], [9.518, 6.636, 22.527], [9.515, 2.636, 24.119], [2.386, 0.487, 18.965], [4.1, 10.33, 18.492], [10.061, 1.885, 19.228], [6.713, 5.538, 16.673], [6.017, 6.635, 22.526], [9.517, 4.107, 22.728], [4.689, 7.05, 18.527], [8.562, 6.335, 17.084], [4.548, 0.119, 16.515], [9.577, 7.16, 15.372], [7.767, 5.222, 23.009], [7.762, 3.784, 24.54], [0.729, 3.325, 21.088], [0.766, 5.224, 23.015], [9.486, 9.063, 20.524], [4.348, 3.551, 20.461], [10.482, 8.587, 16.811], [10.331, 2.965, 17.556], [3.695, 3.798, 18.62], [0.557, 10.368, 20.922], [5.238, 4.16, 17.35], [2.513, 1.388, 22.53], [2.515, 9.36, 22.728], [8.526, 6.171, 19.253], [3.133, 5.737, 18.523], [9.963, 5.206, 14.434], [0.764, -0.026, 23.015], [6.018, 1.384, 22.529], [6.163, 8.815, 20.575], [2.512, 6.638, 22.531], [1.094, 3.364, 15.791], [4.266, 5.223, 23.011], [5.822, 8.977, 18.533], [4.268, 6.589, 24.485], [4.961, 1.81, 18.561], [9.515, 9.359, 22.723], [4.267, 3.782, 24.538], [7.773, 10.175, 20.975], [6.017, 9.356, 22.722], [5.666, 2.033, 20.506], [4.71, 7.506, 20.412], [7.855, 7.764, 20.325], [0.765, 1.342, 24.49], [8.614, 3.266, 16.576], [9.259, 3.348, 20.605], [2.516, 2.636, 24.115], [7.528, 0.316, 16.981], [7.764, 9.033, 24.54], [0.763, 9.034, 24.54], [1.861, 3.021, 18.46], [4.833, 0.045, 20.596], [1.328, 1.646, 20.168], [2.515, 7.886, 24.116], [4.267, 9.031, 24.539], [0.766, 3.784, 24.542], [6.542, 5.984, 18.682], [7.766, 1.341, 24.489], [10.274, 7.396, 19.524], [4.265, 1.34, 24.484], [2.516, 4.109, 22.726], [9.515, 1.387, 22.533], [6.016, 7.885, 24.112], [9.515, 7.885, 24.113], [9.268, 9.855, 18.719], [4.997, 4.344, 13.674], [3.238, 8.449, 18.039], [3.022, 5.174, 14.54], [1.287, 4.829, 14.808], [5.621, 9.888, 14.172], [5.952, 2.195, 16.448], [4.362, 2.474, 14.94], [6.566, 4.226, 15.142], [8.15, 5.048, 20.876], [10.224, 1.011, 16.565], [6.236, 9.102, 16.125], [0.246, 8.014, 14.048], [8.405, 8.944, 15.625], [8.426, 3.37, 14.42], [1.554, 10.401, 14.057], [9.69, 4.439, 18.875], [3.565, 0.558, 14.553], [5.494, 7.049, 16.475], [3.018, 1.281, 11.16], [1.395, 7.31, 18.012], [7.705, 8.175, 12.079], [9.235, 10.082, 16.952]]}, "run_times": ["melt and quench of 2 cells with the learned potential PET-MAD, 64 runs (167 atoms): 2,083 to 6,681 s each on 4 vCPUs (AMD EPYC, Intel Xeon).", "r²SCAN relaxation, 128 runs (167 atoms): 107 to 625 s each on 16 vCPUs (AMD EPYC, Intel Xeon).", "HSE06 single point, 4 runs (167 atoms): 434 to 575 s each on 16 vCPUs (AMD EPYC)."]}